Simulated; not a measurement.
{"series": "Selective deposition: each precursor on α-cristobalite SiO₂(101) with 4.9 OCH₃ per nm²", "what_changes": "the precursor", "about": "These values are gathered from the members' own records, and the series may have further members that aren't given here. A pair of members is compared in the methods that have both. The methods disagree on it if two put it in opposite orders, each by more than any stated margin, and it's otherwise too close to tell if one is within that margin. Signs are counted likewise. A percentage is null where the mean size is within the margin. Agreement between methods doesn't show that they're right.", "quantities": [{"quantity": "the whole molecule's adsorption energy, in eV", "methods_and_checks": ["Plane-wave PAW DFT on slabs in the DFT code. Learned potentials proposed the structures, r²SCAN+rVV10 converged them, and any other method is a single point on those. Energies have no zero-point terms. The fastest of the searched reactions is taken for each member, by transition-state theory at 250 °C and 10 Pa, so its sort can change along the series. No rate can exceed the gas's collisions with a site. A star marks what is bound to the surface, and an amorphous face is one small patch, whose sites may not be typical. A product can fall back until its by-product leaves, or until a further step uses it up, which is assumed to take a second. An H atom that splits off an arriving molecule on a metal is assumed not to return. This method's transition states missed our check against measurements: r²SCAN+rVV10 put 18 of 19, mostly of small molecules on silicon and metals, lower against the gas than experiments do, and was off by 0.38 eV on average (76% of their mean size, or 3.7 decades in a rate at 250 °C), and rev-vdW-DF2 by 0.30 eV (59%). A second check judged r²SCAN+rVV10's mean errors by pass marks that we fixed beforehand. Its measurements are mostly of small molecules, and its desorptions mostly of weakly bound ones, near 200 K. The 55 free-energy barriers to desorption from metals were 22% off, mostly too high, which passes, but is no better than guessing one value for all (rev-vdW-DF2 was 30% off, mostly too low, and misses). Without Au and Ag r²SCAN+rVV10's error is 32%, which would miss. The 31 on bare oxides and graphite were 18% off, which passes (rev-vdW-DF2 was 29% off, and misses). The 20 prefactors of desorption were 1.5 decades off, mostly too high, which only just passes, but is no better than guessing one value for all. The 16 free-energy barriers to a first reaction on metals were 26% off, mostly too low, which misses (rev-vdW-DF2 was 26% off, mostly too low, and misses). The 14 free-energy barriers to a layer's decomposition on metals were 51% off, mostly too high, which misses, and is no better than guessing one value for all (rev-vdW-DF2 was 50% off, and misses). The worst was four times too high, in a perfect layer that left its fragments no free site, and 3 more layers gave no value. The 10 chances that a precursor reacts at a collision were 4.2 decades off, too high in 8, which misses, and is no better than guessing one value for all (rev-vdW-DF2 was 4.0 decades off, too high in 8, and misses). About half of those references are our estimates from the dose that saturates a face, whereas the calculation is for its best site. The 12 chances that H₂ or CH₄ reacts at a collision with a metal were 1.6 decades off, too high in 12, which passes (rev-vdW-DF2 was 1.0 decades off, too high in 10, and passes). The 43 full layers' densities were 27% off, which misses. On metals the outcome was right for 42 of 43 molecules that react on heating, and 18 of 27 that leave whole, which misses. Another 5 of its slowest cases hadn't ended. No rate was checked for a precursor of Mo, Ru or Hf, on a native oxide, or for any precursor on a layer. These are calculated steps on ideal slabs, and no forecast of whether or where a film grows, even where the methods agree. A rule that we built on such steps called 22 of 50 published cases of selective deposition rightly (44%), where always saying “no selectivity” gets 25."], "members": [{"member": "HfCl₄ [hafnium tetrachloride]", "r²SCAN+rVV10": -1.07, "rev-vdW-DF2": -0.74, "optB88-vdW": -1.04, "HSE06-D3(BJ)": -1.06, "ωB97M-V": -1.22}, {"member": "Mo(CO)₆ [hexacarbonylmolybdenum]", "note": "The search for poses also met a reacted state (Mo(CO)₆ → MoC₅O₅* + CO(CH₃)*, with what it took from the face in brackets) at about -0.9 eV in r²SCAN+rVV10, below the bound molecule and every product on the surface that is given. No path to it is given, so the molecule may be held more firmly than these values and rates suggest.", "r²SCAN+rVV10": -0.52, "rev-vdW-DF2": -0.38, "optB88-vdW": -0.65, "HSE06-D3(BJ)": -0.54, "ωB97M-V": -0.55}, {"member": "MoCl₅ [molybdenum pentachloride]", "note": "D3's coefficients for Mo switch near these structures, by a step of about 0.08 eV for each such atom, so HSE06-D3(BJ)'s values are less sure.", "r²SCAN+rVV10": -0.82, "rev-vdW-DF2": -0.61, "optB88-vdW": -0.89, "HSE06-D3(BJ)": -0.82}, {"member": "MoOCl₄ [tetrachlorooxomolybdenum]", "note": "D3's coefficients for Mo switch near these structures, by a step of about 0.10 eV for each such atom, so HSE06-D3(BJ)'s values are less sure.", "r²SCAN+rVV10": -0.73, "rev-vdW-DF2": -0.5, "optB88-vdW": -0.78, "HSE06-D3(BJ)": -0.75, "ωB97M-V": -0.81}, {"member": "Ru(tmm)(CO)₃ [tricarbonyl(trimethylenemethane)ruthenium]", "r²SCAN+rVV10": -0.53, "rev-vdW-DF2": -0.42, "optB88-vdW": -0.66, "HSE06-D3(BJ)": -0.52, "ωB97M-V": -0.56}, {"member": "RuO₄ [ruthenium tetroxide]", "note": "D3's coefficients for Ru switch near these structures, by a step of about 0.09 eV for each such atom, so HSE06-D3(BJ)'s values are less sure.", "r²SCAN+rVV10": -0.51, "rev-vdW-DF2": -0.35, "optB88-vdW": -0.53, "HSE06-D3(BJ)": -0.49, "ωB97M-V": -0.48}], "agreement": {"margin": 0.03, "all methods": {"on_each_member's_sign": {"agree": 6, "disagree": 0}, "on_each_pair's_order": {"agree": 12, "disagree": 0, "too_close_to_tell": 3}}, "rev-vdW-DF2 against r²SCAN+rVV10": {"on_each_member's_sign": {"agree": 6, "disagree": 0}, "on_each_pair's_order": {"agree": 12, "disagree": 0, "too_close_to_tell": 3}, "mean_difference": 0.197, "mean_absolute_difference_as_percent_of_the_mean_size": 28.2, "mean_absolute_difference_in_changes_between_members_as_percent_of_their_mean_size": 36.4}, "optB88-vdW against r²SCAN+rVV10": {"on_each_member's_sign": {"agree": 6, "disagree": 0}, "on_each_pair's_order": {"agree": 12, "disagree": 0, "too_close_to_tell": 3}, "mean_difference": -0.0617, "mean_absolute_difference_as_percent_of_the_mean_size": 10.3, "mean_absolute_difference_in_changes_between_members_as_percent_of_their_mean_size": 29.5}, "HSE06-D3(BJ) against r²SCAN+rVV10": {"on_each_member's_sign": {"agree": 6, "disagree": 0}, "on_each_pair's_order": {"agree": 12, "disagree": 0, "too_close_to_tell": 3}, "mean_difference": 0.0, "mean_absolute_difference_as_percent_of_the_mean_size": 1.9, "mean_absolute_difference_in_changes_between_members_as_percent_of_their_mean_size": 7.7}, "ωB97M-V against r²SCAN+rVV10": {"on_each_member's_sign": {"agree": 5, "disagree": 0}, "on_each_pair's_order": {"agree": 7, "disagree": 0, "too_close_to_tell": 3}, "mean_difference": -0.052, "mean_absolute_difference_as_percent_of_the_mean_size": 9.5, "mean_absolute_difference_in_changes_between_members_as_percent_of_their_mean_size": 30.8}}}, {"quantity": "the energy of the fastest reaction's top, from the reactants, in eV", "methods_and_checks": ["Plane-wave PAW DFT on slabs in the DFT code. Learned potentials proposed the structures, r²SCAN+rVV10 converged them, and any other method is a single point on those. Energies have no zero-point terms. The fastest of the searched reactions is taken for each member, by transition-state theory at 250 °C and 10 Pa, so its sort can change along the series. No rate can exceed the gas's collisions with a site. A star marks what is bound to the surface, and an amorphous face is one small patch, whose sites may not be typical. A product can fall back until its by-product leaves, or until a further step uses it up, which is assumed to take a second. An H atom that splits off an arriving molecule on a metal is assumed not to return. This method's transition states missed our check against measurements: r²SCAN+rVV10 put 18 of 19, mostly of small molecules on silicon and metals, lower against the gas than experiments do, and was off by 0.38 eV on average (76% of their mean size, or 3.7 decades in a rate at 250 °C), and rev-vdW-DF2 by 0.30 eV (59%). A second check judged r²SCAN+rVV10's mean errors by pass marks that we fixed beforehand. Its measurements are mostly of small molecules, and its desorptions mostly of weakly bound ones, near 200 K. The 55 free-energy barriers to desorption from metals were 22% off, mostly too high, which passes, but is no better than guessing one value for all (rev-vdW-DF2 was 30% off, mostly too low, and misses). Without Au and Ag r²SCAN+rVV10's error is 32%, which would miss. The 31 on bare oxides and graphite were 18% off, which passes (rev-vdW-DF2 was 29% off, and misses). The 20 prefactors of desorption were 1.5 decades off, mostly too high, which only just passes, but is no better than guessing one value for all. The 16 free-energy barriers to a first reaction on metals were 26% off, mostly too low, which misses (rev-vdW-DF2 was 26% off, mostly too low, and misses). The 14 free-energy barriers to a layer's decomposition on metals were 51% off, mostly too high, which misses, and is no better than guessing one value for all (rev-vdW-DF2 was 50% off, and misses). The worst was four times too high, in a perfect layer that left its fragments no free site, and 3 more layers gave no value. The 10 chances that a precursor reacts at a collision were 4.2 decades off, too high in 8, which misses, and is no better than guessing one value for all (rev-vdW-DF2 was 4.0 decades off, too high in 8, and misses). About half of those references are our estimates from the dose that saturates a face, whereas the calculation is for its best site. The 12 chances that H₂ or CH₄ reacts at a collision with a metal were 1.6 decades off, too high in 12, which passes (rev-vdW-DF2 was 1.0 decades off, too high in 10, and passes). The 43 full layers' densities were 27% off, which misses. On metals the outcome was right for 42 of 43 molecules that react on heating, and 18 of 27 that leave whole, which misses. Another 5 of its slowest cases hadn't ended. No rate was checked for a precursor of Mo, Ru or Hf, on a native oxide, or for any precursor on a layer. These are calculated steps on ideal slabs, and no forecast of whether or where a film grows, even where the methods agree. A rule that we built on such steps called 22 of 50 published cases of selective deposition rightly (44%), where always saying “no selectivity” gets 25."], "members": [{"member": "HfCl₄ [hafnium tetrachloride]", "note": "OMe* + HfCl₄ → Cl* + HfCl₃(OMe).", "r²SCAN+rVV10": 0.32, "rev-vdW-DF2": 0.56, "optB88-vdW": 0.32, "HSE06-D3(BJ)": 0.35, "ωB97M-V": 0.19}, {"member": "Mo(CO)₆ [hexacarbonylmolybdenum]", "note": "Mo(CO)₆ → Mo(CO)₅* + CO. The search for poses also met a reacted state (Mo(CO)₆ → MoC₅O₅* + CO(CH₃)*, with what it took from the face in brackets) at about -0.9 eV in r²SCAN+rVV10, below the bound molecule and every product on the surface that is given. No path to it is given, so the molecule may be held more firmly than these values and rates suggest.", "r²SCAN+rVV10": 0.81, "rev-vdW-DF2": 1.05, "optB88-vdW": 0.69, "HSE06-D3(BJ)": 0.89, "ωB97M-V": 0.72}, {"member": "MoCl₅ [molybdenum pentachloride]", "note": "OMe* + MoCl₅ → Cl* + MoCl₄(OMe). Its top is the highest structure on the lowest way through all that DFT's search calculated, and may be no true saddle. D3's coefficients for Mo switch near these structures, by a step of about 0.08 eV for each such atom, so HSE06-D3(BJ)'s values are less sure.", "r²SCAN+rVV10": 0.41, "rev-vdW-DF2": 0.58, "optB88-vdW": 0.35, "HSE06-D3(BJ)": 0.4}, {"member": "MoOCl₄ [tetrachlorooxomolybdenum]", "note": "OMe* + MoOCl₄ → Cl* + MoOCl₃(OMe). Another reaction is quicker, but mostly turns back (OMe* + MoOCl₄ → MoOCl₄(OMe)*, bound by one of its O in the place of that OMe). D3's coefficients for Mo switch near these structures, by a step of about 0.10 eV for each such atom, so HSE06-D3(BJ)'s values are less sure.", "r²SCAN+rVV10": 0.64, "rev-vdW-DF2": 0.75, "optB88-vdW": 0.56, "HSE06-D3(BJ)": 0.65, "ωB97M-V": 0.68}, {"member": "Ru(tmm)(CO)₃ [tricarbonyl(trimethylenemethane)ruthenium]", "note": "Ru(tmm)(CO)₃ → Ru(tmm)(CO)₂* + CO.", "r²SCAN+rVV10": 1.28, "rev-vdW-DF2": 1.47, "optB88-vdW": 1.09, "HSE06-D3(BJ)": 1.37, "ωB97M-V": 1.11}, {"member": "RuO₄ [ruthenium tetroxide]", "note": "C–H* + RuO₄ → C–(RuO₄·H)*. D3's coefficients for Ru switch near these structures, by a step of about 0.09 eV for each such atom, so HSE06-D3(BJ)'s values are less sure.", "r²SCAN+rVV10": 0.43, "rev-vdW-DF2": 0.57, "optB88-vdW": 0.43, "HSE06-D3(BJ)": 0.44, "ωB97M-V": 0.53}], "agreement": {"margin": 0.03, "all methods": {"on_each_member's_sign": {"agree": 6, "disagree": 0}, "on_each_pair's_order": {"agree": 12, "disagree": 0, "too_close_to_tell": 3}}, "rev-vdW-DF2 against r²SCAN+rVV10": {"on_each_member's_sign": {"agree": 6, "disagree": 0}, "on_each_pair's_order": {"agree": 12, "disagree": 0, "too_close_to_tell": 3}, "mean_difference": 0.182, "mean_absolute_difference_as_percent_of_the_mean_size": 28.0, "mean_absolute_difference_in_changes_between_members_as_percent_of_their_mean_size": 15.6}, "optB88-vdW against r²SCAN+rVV10": {"on_each_member's_sign": {"agree": 6, "disagree": 0}, "on_each_pair's_order": {"agree": 13, "disagree": 0, "too_close_to_tell": 2}, "mean_difference": -0.075, "mean_absolute_difference_as_percent_of_the_mean_size": 11.6, "mean_absolute_difference_in_changes_between_members_as_percent_of_their_mean_size": 21.4}, "HSE06-D3(BJ) against r²SCAN+rVV10": {"on_each_member's_sign": {"agree": 6, "disagree": 0}, "on_each_pair's_order": {"agree": 14, "disagree": 0, "too_close_to_tell": 1}, "mean_difference": 0.035, "mean_absolute_difference_as_percent_of_the_mean_size": 5.9, "mean_absolute_difference_in_changes_between_members_as_percent_of_their_mean_size": 11.8}, "ωB97M-V against r²SCAN+rVV10": {"on_each_member's_sign": {"agree": 5, "disagree": 0}, "on_each_pair's_order": {"agree": 10, "disagree": 0}, "mean_difference": -0.05, "mean_absolute_difference_as_percent_of_the_mean_size": 15.2, "mean_absolute_difference_in_changes_between_members_as_percent_of_their_mean_size": 30.9}}}, {"quantity": "the fastest reaction's barrier from the bound molecule, in eV", "methods_and_checks": ["Plane-wave PAW DFT on slabs in the DFT code. Learned potentials proposed the structures, r²SCAN+rVV10 converged them, and any other method is a single point on those. Energies have no zero-point terms. The fastest of the searched reactions is taken for each member, by transition-state theory at 250 °C and 10 Pa, so its sort can change along the series. No rate can exceed the gas's collisions with a site. A star marks what is bound to the surface, and an amorphous face is one small patch, whose sites may not be typical. A product can fall back until its by-product leaves, or until a further step uses it up, which is assumed to take a second. An H atom that splits off an arriving molecule on a metal is assumed not to return. This method's transition states missed our check against measurements: r²SCAN+rVV10 put 18 of 19, mostly of small molecules on silicon and metals, lower against the gas than experiments do, and was off by 0.38 eV on average (76% of their mean size, or 3.7 decades in a rate at 250 °C), and rev-vdW-DF2 by 0.30 eV (59%). A second check judged r²SCAN+rVV10's mean errors by pass marks that we fixed beforehand. Its measurements are mostly of small molecules, and its desorptions mostly of weakly bound ones, near 200 K. The 55 free-energy barriers to desorption from metals were 22% off, mostly too high, which passes, but is no better than guessing one value for all (rev-vdW-DF2 was 30% off, mostly too low, and misses). Without Au and Ag r²SCAN+rVV10's error is 32%, which would miss. The 31 on bare oxides and graphite were 18% off, which passes (rev-vdW-DF2 was 29% off, and misses). The 20 prefactors of desorption were 1.5 decades off, mostly too high, which only just passes, but is no better than guessing one value for all. The 16 free-energy barriers to a first reaction on metals were 26% off, mostly too low, which misses (rev-vdW-DF2 was 26% off, mostly too low, and misses). The 14 free-energy barriers to a layer's decomposition on metals were 51% off, mostly too high, which misses, and is no better than guessing one value for all (rev-vdW-DF2 was 50% off, and misses). The worst was four times too high, in a perfect layer that left its fragments no free site, and 3 more layers gave no value. The 10 chances that a precursor reacts at a collision were 4.2 decades off, too high in 8, which misses, and is no better than guessing one value for all (rev-vdW-DF2 was 4.0 decades off, too high in 8, and misses). About half of those references are our estimates from the dose that saturates a face, whereas the calculation is for its best site. The 12 chances that H₂ or CH₄ reacts at a collision with a metal were 1.6 decades off, too high in 12, which passes (rev-vdW-DF2 was 1.0 decades off, too high in 10, and passes). The 43 full layers' densities were 27% off, which misses. On metals the outcome was right for 42 of 43 molecules that react on heating, and 18 of 27 that leave whole, which misses. Another 5 of its slowest cases hadn't ended. No rate was checked for a precursor of Mo, Ru or Hf, on a native oxide, or for any precursor on a layer. These are calculated steps on ideal slabs, and no forecast of whether or where a film grows, even where the methods agree. A rule that we built on such steps called 22 of 50 published cases of selective deposition rightly (44%), where always saying “no selectivity” gets 25."], "members": [{"member": "HfCl₄ [hafnium tetrachloride]", "note": "OMe* + HfCl₄ → Cl* + HfCl₃(OMe).", "r²SCAN+rVV10": 1.39, "rev-vdW-DF2": 1.3, "optB88-vdW": 1.36, "HSE06-D3(BJ)": 1.4, "ωB97M-V": 1.41}, {"member": "Mo(CO)₆ [hexacarbonylmolybdenum]", "note": "Mo(CO)₆ → Mo(CO)₅* + CO. The search for poses also met a reacted state (Mo(CO)₆ → MoC₅O₅* + CO(CH₃)*, with what it took from the face in brackets) at about -0.9 eV in r²SCAN+rVV10, below the bound molecule and every product on the surface that is given. No path to it is given, so the molecule may be held more firmly than these values and rates suggest.", "r²SCAN+rVV10": 1.33, "rev-vdW-DF2": 1.43, "optB88-vdW": 1.34, "HSE06-D3(BJ)": 1.43, "ωB97M-V": 1.27}, {"member": "MoCl₅ [molybdenum pentachloride]", "note": "OMe* + MoCl₅ → Cl* + MoCl₄(OMe). Its top is the highest structure on the lowest way through all that DFT's search calculated, and may be no true saddle. D3's coefficients for Mo switch near these structures, by a step of about 0.08 eV for each such atom, so HSE06-D3(BJ)'s values are less sure.", "r²SCAN+rVV10": 1.23, "rev-vdW-DF2": 1.19, "optB88-vdW": 1.24, "HSE06-D3(BJ)": 1.22}, {"member": "MoOCl₄ [tetrachlorooxomolybdenum]", "note": "OMe* + MoOCl₄ → Cl* + MoOCl₃(OMe). Another reaction is quicker, but mostly turns back (OMe* + MoOCl₄ → MoOCl₄(OMe)*, bound by one of its O in the place of that OMe). D3's coefficients for Mo switch near these structures, by a step of about 0.10 eV for each such atom, so HSE06-D3(BJ)'s values are less sure.", "r²SCAN+rVV10": 1.37, "rev-vdW-DF2": 1.26, "optB88-vdW": 1.33, "HSE06-D3(BJ)": 1.4, "ωB97M-V": 1.49}, {"member": "Ru(tmm)(CO)₃ [tricarbonyl(trimethylenemethane)ruthenium]", "note": "Ru(tmm)(CO)₃ → Ru(tmm)(CO)₂* + CO.", "r²SCAN+rVV10": 1.8, "rev-vdW-DF2": 1.88, "optB88-vdW": 1.75, "HSE06-D3(BJ)": 1.88, "ωB97M-V": 1.67}, {"member": "RuO₄ [ruthenium tetroxide]", "note": "C–H* + RuO₄ → C–(RuO₄·H)*. D3's coefficients for Ru switch near these structures, by a step of about 0.09 eV for each such atom, so HSE06-D3(BJ)'s values are less sure.", "r²SCAN+rVV10": 0.95, "rev-vdW-DF2": 0.92, "optB88-vdW": 0.96, "HSE06-D3(BJ)": 0.93, "ωB97M-V": 1.01}], "agreement": {"margin": 0.03, "all methods": {"on_each_member's_sign": {"agree": 6, "disagree": 0}, "on_each_pair's_order": {"agree": 12, "disagree": 3}}, "rev-vdW-DF2 against r²SCAN+rVV10": {"on_each_member's_sign": {"agree": 6, "disagree": 0}, "on_each_pair's_order": {"agree": 12, "disagree": 2, "too_close_to_tell": 1}, "mean_difference": -0.015, "mean_absolute_difference_as_percent_of_the_mean_size": 5.6, "mean_absolute_difference_in_changes_between_members_as_percent_of_their_mean_size": 32.9}, "optB88-vdW against r²SCAN+rVV10": {"on_each_member's_sign": {"agree": 6, "disagree": 0}, "on_each_pair's_order": {"agree": 12, "disagree": 0, "too_close_to_tell": 3}, "mean_difference": -0.015, "mean_absolute_difference_as_percent_of_the_mean_size": 1.9, "mean_absolute_difference_in_changes_between_members_as_percent_of_their_mean_size": 10.3}, "HSE06-D3(BJ) against r²SCAN+rVV10": {"on_each_member's_sign": {"agree": 6, "disagree": 0}, "on_each_pair's_order": {"agree": 12, "disagree": 0, "too_close_to_tell": 3}, "mean_difference": 0.0317, "mean_absolute_difference_as_percent_of_the_mean_size": 3.1, "mean_absolute_difference_in_changes_between_members_as_percent_of_their_mean_size": 18.7}, "ωB97M-V against r²SCAN+rVV10": {"on_each_member's_sign": {"agree": 5, "disagree": 0}, "on_each_pair's_order": {"agree": 9, "disagree": 0, "too_close_to_tell": 1}, "mean_difference": 0.002, "mean_absolute_difference_as_percent_of_the_mean_size": 5.7, "mean_absolute_difference_in_changes_between_members_as_percent_of_their_mean_size": 35.2}}}, {"quantity": "the fastest reaction's effective free-energy barrier G at 250 °C and 10 Pa, in eV, such that its rate for a site is (kT/h) exp(−G/kT)", "methods_and_checks": ["Plane-wave PAW DFT on slabs in the DFT code. Learned potentials proposed the structures, r²SCAN+rVV10 converged them, and any other method is a single point on those. Energies have no zero-point terms. The fastest of the searched reactions is taken for each member, by transition-state theory at 250 °C and 10 Pa, so its sort can change along the series. No rate can exceed the gas's collisions with a site. A star marks what is bound to the surface, and an amorphous face is one small patch, whose sites may not be typical. A product can fall back until its by-product leaves, or until a further step uses it up, which is assumed to take a second. An H atom that splits off an arriving molecule on a metal is assumed not to return. This method's transition states missed our check against measurements: r²SCAN+rVV10 put 18 of 19, mostly of small molecules on silicon and metals, lower against the gas than experiments do, and was off by 0.38 eV on average (76% of their mean size, or 3.7 decades in a rate at 250 °C), and rev-vdW-DF2 by 0.30 eV (59%). A second check judged r²SCAN+rVV10's mean errors by pass marks that we fixed beforehand. Its measurements are mostly of small molecules, and its desorptions mostly of weakly bound ones, near 200 K. The 55 free-energy barriers to desorption from metals were 22% off, mostly too high, which passes, but is no better than guessing one value for all (rev-vdW-DF2 was 30% off, mostly too low, and misses). Without Au and Ag r²SCAN+rVV10's error is 32%, which would miss. The 31 on bare oxides and graphite were 18% off, which passes (rev-vdW-DF2 was 29% off, and misses). The 20 prefactors of desorption were 1.5 decades off, mostly too high, which only just passes, but is no better than guessing one value for all. The 16 free-energy barriers to a first reaction on metals were 26% off, mostly too low, which misses (rev-vdW-DF2 was 26% off, mostly too low, and misses). The 14 free-energy barriers to a layer's decomposition on metals were 51% off, mostly too high, which misses, and is no better than guessing one value for all (rev-vdW-DF2 was 50% off, and misses). The worst was four times too high, in a perfect layer that left its fragments no free site, and 3 more layers gave no value. The 10 chances that a precursor reacts at a collision were 4.2 decades off, too high in 8, which misses, and is no better than guessing one value for all (rev-vdW-DF2 was 4.0 decades off, too high in 8, and misses). About half of those references are our estimates from the dose that saturates a face, whereas the calculation is for its best site. The 12 chances that H₂ or CH₄ reacts at a collision with a metal were 1.6 decades off, too high in 12, which passes (rev-vdW-DF2 was 1.0 decades off, too high in 10, and passes). The 43 full layers' densities were 27% off, which misses. On metals the outcome was right for 42 of 43 molecules that react on heating, and 18 of 27 that leave whole, which misses. Another 5 of its slowest cases hadn't ended. No rate was checked for a precursor of Mo, Ru or Hf, on a native oxide, or for any precursor on a layer. These are calculated steps on ideal slabs, and no forecast of whether or where a film grows, even where the methods agree. A rule that we built on such steps called 22 of 50 published cases of selective deposition rightly (44%), where always saying “no selectivity” gets 25."], "members": [{"member": "HfCl₄ [hafnium tetrachloride]", "note": "OMe* + HfCl₄ → Cl* + HfCl₃(OMe). In r²SCAN+rVV10 that rate is 10^-5.7 s⁻¹.", "r²SCAN+rVV10": 1.94, "rev-vdW-DF2": 2.19, "optB88-vdW": 1.95, "HSE06-D3(BJ)": 1.97, "ωB97M-V": 1.81}, {"member": "Mo(CO)₆ [hexacarbonylmolybdenum]", "note": "Mo(CO)₆ → Mo(CO)₅* + CO. In r²SCAN+rVV10 that rate is 10^-8.8 s⁻¹. The search for poses also met a reacted state (Mo(CO)₆ → MoC₅O₅* + CO(CH₃)*, with what it took from the face in brackets) at about -0.9 eV in r²SCAN+rVV10, below the bound molecule and every product on the surface that is given. No path to it is given, so the molecule may be held more firmly than these values and rates suggest.", "r²SCAN+rVV10": 2.26, "rev-vdW-DF2": 2.5, "optB88-vdW": 2.15, "HSE06-D3(BJ)": 2.35, "ωB97M-V": 2.17}, {"member": "MoCl₅ [molybdenum pentachloride]", "note": "OMe* + MoCl₅ → Cl* + MoCl₄(OMe). Its top is the highest structure on the lowest way through all that DFT's search calculated, and may be no true saddle. In r²SCAN+rVV10 that rate is 10^-7.0 s⁻¹. D3's coefficients for Mo switch near these structures, by a step of about 0.08 eV for each such atom, so HSE06-D3(BJ)'s values are less sure.", "r²SCAN+rVV10": 2.08, "rev-vdW-DF2": 2.24, "optB88-vdW": 2.02, "HSE06-D3(BJ)": 2.07}, {"member": "MoOCl₄ [tetrachlorooxomolybdenum]", "note": "OMe* + MoOCl₄ → Cl* + MoOCl₃(OMe). Another reaction is quicker, but mostly turns back (OMe* + MoOCl₄ → MoOCl₄(OMe)*, bound by one of its O in the place of that OMe). In r²SCAN+rVV10 that rate is 10^-8.4 s⁻¹. D3's coefficients for Mo switch near these structures, by a step of about 0.10 eV for each such atom, so HSE06-D3(BJ)'s values are less sure.", "r²SCAN+rVV10": 2.23, "rev-vdW-DF2": 2.34, "optB88-vdW": 2.14, "HSE06-D3(BJ)": 2.24, "ωB97M-V": 2.27}, {"member": "Ru(tmm)(CO)₃ [tricarbonyl(trimethylenemethane)ruthenium]", "note": "Ru(tmm)(CO)₃ → Ru(tmm)(CO)₂* + CO. In r²SCAN+rVV10 that rate is 10^-13.0 s⁻¹.", "r²SCAN+rVV10": 2.71, "rev-vdW-DF2": 2.9, "optB88-vdW": 2.52, "HSE06-D3(BJ)": 2.8, "ωB97M-V": 2.54}, {"member": "RuO₄ [ruthenium tetroxide]", "note": "C–H* + RuO₄ → C–(RuO₄·H)*. In r²SCAN+rVV10 that rate is 10^-4.1 s⁻¹. D3's coefficients for Ru switch near these structures, by a step of about 0.09 eV for each such atom, so HSE06-D3(BJ)'s values are less sure.", "r²SCAN+rVV10": 1.78, "rev-vdW-DF2": 1.92, "optB88-vdW": 1.78, "HSE06-D3(BJ)": 1.79, "ωB97M-V": 1.88}], "agreement": {"margin": 0.05, "all methods": {"on_each_member's_sign": {"agree": 6, "disagree": 0}, "on_each_pair's_order": {"agree": 12, "disagree": 2, "too_close_to_tell": 1}}, "rev-vdW-DF2 against r²SCAN+rVV10": {"on_each_member's_sign": {"agree": 6, "disagree": 0}, "on_each_pair's_order": {"agree": 13, "disagree": 0, "too_close_to_tell": 2}, "mean_difference": 0.182, "mean_absolute_difference_as_percent_of_the_mean_size": 8.4, "mean_absolute_difference_in_changes_between_members_as_percent_of_their_mean_size": 17.9}, "optB88-vdW against r²SCAN+rVV10": {"on_each_member's_sign": {"agree": 6, "disagree": 0}, "on_each_pair's_order": {"agree": 14, "disagree": 0, "too_close_to_tell": 1}, "mean_difference": -0.0733, "mean_absolute_difference_as_percent_of_the_mean_size": 3.5, "mean_absolute_difference_in_changes_between_members_as_percent_of_their_mean_size": 23.6}, "HSE06-D3(BJ) against r²SCAN+rVV10": {"on_each_member's_sign": {"agree": 6, "disagree": 0}, "on_each_pair's_order": {"agree": 14, "disagree": 0, "too_close_to_tell": 1}, "mean_difference": 0.0367, "mean_absolute_difference_as_percent_of_the_mean_size": 1.8, "mean_absolute_difference_in_changes_between_members_as_percent_of_their_mean_size": 13.2}, "ωB97M-V against r²SCAN+rVV10": {"on_each_member's_sign": {"agree": 5, "disagree": 0}, "on_each_pair's_order": {"agree": 8, "disagree": 1, "too_close_to_tell": 1}, "mean_difference": -0.05, "mean_absolute_difference_as_percent_of_the_mean_size": 4.9, "mean_absolute_difference_in_changes_between_members_as_percent_of_their_mean_size": 32.6}}}]}